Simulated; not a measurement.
{"formula": "AgAl6", "space_group": "R-3m", "property": "electric field gradients and quadrupole couplings", "method": {"name": "r²SCAN", "program": "dft", "known_error": "In our tests on 74 crystals, 83 quadrupole couplings of various elements lay typically 10% from the measured ones, and within 25% four times in five, though small ones can be far off."}, "notes": ["The gradients are for atoms at rest. Vzz is the tensor's principal value of largest size. A coupling is the size of eQVzz/h, for the isotope's tabulated quadrupole moment Q (Stone, IAEA, INDC(NDS)-0833, 2021). A site's number counts its element's sites in the structure's order."], "caution": "Some of these results are doubtful; see the notes after them.", "structure": {"cell": {"a": 2.862, "c": 47.739}, "sites": [["Ag", "3a", 0, 0, 0], ["Al", "6c", 0, 0, 0.1427], ["Al", "6c", 0, 0, 0.2857], ["Al", "6c", 0, 0, 0.4284]], "relaxed_in": "r²SCAN", "starting_structure": "a calculated one from the Alexandria database"}, "values": {"sites": {"Ag": {"Vzz_1e21_V_per_m2": 0.68, "asymmetry": 0.0}, "Al1": {"Vzz_1e21_V_per_m2": -0.13, "asymmetry": 0.0, "Vzz_axis": "along c", "isotope": "27Al", "quadrupole_coupling_size_MHz": 0.461, "highest_NQR_line_MHz": 0.138}, "Al2": {"Vzz_1e21_V_per_m2": -0.34, "asymmetry": 0.0, "Vzz_axis": "along c", "isotope": "27Al", "quadrupole_coupling_size_MHz": 1.22, "highest_NQR_line_MHz": 0.365}, "Al3": {"Vzz_1e21_V_per_m2": -0.39, "asymmetry": 0.0, "Vzz_axis": "along c", "isotope": "27Al", "quadrupole_coupling_size_MHz": 1.37, "highest_NQR_line_MHz": 0.41}}}, "ground_state": {"method": "r²SCAN", "program": "dft", "energy_above_hull_meV_per_atom": 8, "magnetic_order": "none"}, "notes_on_the_results": {"notes": ["At Al1, a coarser mesh of k-points changes the gradient by 5%.", "By Löwdin's projections, Al1's p orbital along the axis of Vzz holds 0.68 electrons, and the two across it 0.68 each on average; Al2's p orbital along the axis of Vzz holds 0.83 electrons, and the two across it 0.71 each on average; Al3's p orbital along the axis of Vzz holds 0.69 electrons, and the two across it 0.68 each on average. These counts move charge from anions to cations, so they compare only between sites with like neighbours, and to about 0.03 electron. In our tests an imbalance of under 0.2 electron followed the gradient poorly.", "At Ag, a coarser mesh of k-points may change the gradient by up to a quarter, or by 0.04 × 10²¹ V/m² where it is small."]}, "run_times": {"this_property": ["r²SCAN single point with electric field gradients (7 atoms, 4,096 k-points): 4 s on 16 vCPUs (AMD EPYC).", "r²SCAN single point with electric field gradients (7 atoms, 1,728 k-points): 7 s on 4 vCPUs (AMD EPYC).", "r²SCAN single point (7 atoms, 968 k-points): 10 s on 4 vCPUs (AMD EPYC).", "Together these used 2.2 vCPU-minutes."]}}